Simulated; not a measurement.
{"formula": "K6MnS4", "space_group": "P6_3mc", "property": "electric field gradients and quadrupole couplings", "method": {"name": "r²SCAN+rVV10", "program": "dft", "known_error": "In our tests on 74 crystals, none a known magnet or with a U, 83 quadrupole couplings lay typically 10% from the measured ones, but small ones can be far off, and in four salts with nearly degenerate d orbitals Fe's Mössbauer splittings were mostly 1.6 to 3 times too large."}, "notes": ["The gradients are for atoms at rest. Vzz is the tensor's principal value of largest size. A coupling is the size of eQVzz/h, for the isotope's tabulated quadrupole moment Q (Stone, IAEA, INDC(NDS)-0833, 2021). A site's number counts its element's sites in the structure's order.", "The gradients are those of the magnetic state, whose order, uneven filling of the orbitals or slight distortion can give a site a gradient or an asymmetry that the structure's symmetry forbids. Where it makes a site's atoms differ, the largest is given. An NQR line leaves out the hyperfine field of that order, which would split it.", "The remaining notes are on the crystal's structure and ground state.", "Without a U, the gap in r²SCAN+rVV10 of a compound with moments on an open d shell can be several times too narrow.", "r²SCAN+rVV10 can choose the wrong magnetic order, or give one to a crystal that really has none."], "values": {"sites": {"K1": {"Vzz_1e21_V_per_m2": 2.07, "asymmetry": 0.65, "isotope": "39K", "quadrupole_coupling_size_MHz": 3.02, "highest_NQR_line_MHz": 1.61}, "K2": {"Vzz_1e21_V_per_m2": -1.91, "asymmetry": 0.02, "isotope": "39K", "quadrupole_coupling_size_MHz": 2.79, "highest_NQR_line_MHz": 1.39}, "Mn": {"Vzz_1e21_V_per_m2": 0.28, "asymmetry": 0.0, "Vzz_axis": "along c (towards a neighbouring S)", "isotope": "55Mn", "quadrupole_coupling_size_MHz": 2.21, "highest_NQR_line_MHz": 0.664}, "S1": {"Vzz_1e21_V_per_m2": 2.08, "asymmetry": 0.0, "isotope": "33S", "quadrupole_coupling_size_MHz": 3.48, "highest_NQR_line_MHz": 1.74}, "S2": {"Vzz_1e21_V_per_m2": 3.07, "asymmetry": 0.17, "isotope": "33S", "quadrupole_coupling_size_MHz": 5.14, "highest_NQR_line_MHz": 2.58}}}, "structure": {"cell": {"a": 9.815, "c": 7.583}, "sites": [["K", "6c", 0.1467, 0.8533, 0], ["K", "6c", 0.4717, 0.5283, 0.3199], ["Mn", "2b", "1/3", "2/3", 0.704], ["S", "2b", "1/3", "2/3", 0.0272], ["S", "6c", 0.196, 0.804, 0.6048]], "relaxed_in": "r²SCAN+rVV10", "starting_structure": "a measured one from the Crystallography Open Database"}, "ground_state": {"method": "r²SCAN+rVV10", "program": "dft", "energy_above_hull_meV_per_atom": 0, "magnetic_order": "antiferromagnetic"}, "notes_on_the_results": {"notes": ["By Löwdin's projections, Mn's d orbitals hold 5.38 electrons, and dxy + dx²−y² − (dxz + dyz)/2 − dz² is +0.01, with z along the axis of Vzz. These counts move charge from anions to cations, so they compare only between sites with like neighbours, and to about 0.03 electron. A positive imbalance makes Vzz more positive, but uneven p orbitals, which aren't counted, often outweigh it."]}, "run_times": {"this_property": ["r²SCAN+rVV10 single point with electric field gradients (22 atoms, 80 k-points, spin-polarised): 45 s on 16 vCPUs (AMD EPYC).", "r²SCAN+rVV10 single point (22 atoms, 80 k-points, spin-polarised): 50 s on 16 vCPUs (AMD EPYC).", "Together these used 25 vCPU-minutes."]}}